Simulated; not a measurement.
{"formula": "Be4B", "space_group": "P4/nmm", "property": "relaxed structure and ground state", "method": {"name": "r²SCAN", "program": "dft", "in_general": "The crystal is relaxed with density functional theory in a plane-wave PAW code, using r²SCAN, a meta-GGA functional, with spin. DFT starts from a learned potential's guess (PET-MAD or PET-OMat) where that lies near the starting structure, and from the starting structure too where the guess goes far. A few collinear magnetic orders are tried wherever a moment survives, and the relaxation keeps the starting symmetry unless such an order lowers it. All this is at 0 K, for perfectly ordered crystals, without zero-point energy, spin–orbit coupling, a Hubbard U or long-range dispersion forces."}, "structure": {"origin_choice": 2, "cell": {"a": 3.349, "c": 6.998}, "sites": [["Be", "2a", 0.75, 0.25, 0], ["Be", "2c", 0.25, 0.25, 0.4809], ["Be", "4f", 0.75, 0.25, 0.3051], ["B", "2c", 0.25, 0.25, 0.1693]], "relaxed_in": "r²SCAN", "starting_structure": "a measured one from the Crystallography Open Database", "before_relaxation": {"space_group": "P4/nmm", "origin_choice": 2, "cell": {"a": 3.369, "c": 7.05}, "sites": [["Be", "2a", 0.75, 0.25, 0], ["Be", "2c", 0.25, 0.25, 0.481], ["Be", "4f", 0.75, 0.25, 0.304], ["B", "2c", 0.25, 0.25, 0.169]]}}, "values": {"volume_Å3_per_atom": 7.85, "density_g_per_cm3": 1.98, "formation_energy_eV_per_atom": -0.016, "cohesive_energy_eV_per_atom": 4.29, "band_gap_eV": 0.0, "magnetic_order": "none"}, "measured": ["Measured at an unlisted temperature: a = 3.369 Å and c = 7.050 Å (Becher and Schäfer, Zeitschrift für anorganische und allgemeine Chemie, 1962; COD 1511458). The relaxed volume is 1.9% smaller. In the measured cell, the relaxed fractional coordinates put every atom within 0.01 Å of its measured place."], "notes_on_the_results": {"notes": ["Relaxed Be₄B: space group P4/nmm, 10 atoms in the primitive cell, 7.85 Å³ per atom, 1.98 g/cm³", "Neighbours: Be1 has 4 B at 2.05 Å and 6 Be (2 at 2.14 and 4 at 2.37 Å) [BeB₄ tetrahedron]. Be2 has 12 Be (4 at 2.08, 4 at 2.25 and 4 at 2.38 Å) and 1 B at 2.18 Å. Be3 has 2 B at 1.93 Å and 9 Be at 2.08 to 2.37 Å. B has 9 Be (4 at 1.93, 4 at 2.05 and 1 at 2.18 Å).", "Formation energy: −0.016 eV per atom, from hcp Be (space group P6_3/mmc) and α-rhombohedral B (space group R-3m).", "Magnetism: no moments survive from a start with parallel spins.", "Band gap (r²SCAN): none, so it is a metal. The density of states at the Fermi level, averaged over about 0.1 eV, is 0.09 per eV per atom."]}, "run_times": {"this_calculation": ["r²SCAN single point, 4 runs (10 atoms): from 5 s (1,152 k-points) to 22 s (128 k-points, spin-polarised) on 4 vCPUs (Intel Xeon), summing to 52 s.", "r²SCAN relaxation (10 atoms, 486 k-points, 5 steps): 5 s on 4 vCPUs (Intel Xeon).", "r²SCAN relaxation (10 atoms, 1,152 k-points, 6 steps): 12 s on 16 vCPUs (Intel Xeon).", "r²SCAN single point with band energies (10 atoms, 576 k-points, bands at 270 k-points): 7 s on 16 vCPUs (Intel Xeon).", "Together these used 8.9 vCPU-minutes."]}}